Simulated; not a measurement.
{"formula": "CrGe", "space_group": "P2_13", "property": "Bader charges", "method": {"name": "r²SCAN, with Bader's analysis of the density", "program": "our DFT code", "known_error": "In our tests on over 100 crystals, our DFT code's and VASP's mean charges of an element differed by 0.01 e in the median, and by about 0.3 e at most, in perchlorates, where our DFT code's match a calculation with all the electrons."}, "notes": ["A Bader charge is not an oxidation state: in a salt it's usually smaller, and in an alloy it also counts how the atoms share the space.", "Our own script averages the atoms' charges, and gives any maximum of the density on a bond between two like atoms of a non-metal or metalloid to those atoms.", "Electrons between the atoms, as in an electride, count as an atom's unless the density has a maximum there.", "The remaining notes are on the crystal's structure and ground state.", "r²SCAN puts the magnetic metals Cr, Fe and Co too low in energy beside many of their compounds, so one that has been made can seem unstable, most of all where that element is among its competing phases.", "A non-collinear magnetic order, of which none was calculated, may be lower.", "r²SCAN can give a metal moments that are too large, or that the real one lacks, and can choose the wrong order.", "r²SCAN's large moments on Cr made several metals' volumes over 5% too large in our tests."], "caution": "The crystal's structure or ground state is in some doubt; see the notes after the results.", "values": {"mean_charges_e": {"Cr": 0.62, "Ge": -0.62}, "mean_basin_volumes_Å3": {"Cr": 11.8, "Ge": 17.5}}, "structure": {"cell": {"a": 4.895}, "sites": [["Cr", "4a", 0.1128, 0.1128, 0.1128], ["Ge", "4a", 0.404, 0.404, 0.404]], "relaxed_in": "r²SCAN", "starting_structure": "a calculated one from the Materials Project"}, "ground_state": {"method": "r²SCAN", "program": "our DFT code", "energy_above_hull_meV_per_atom": 69, "magnetic_order": "antiferromagnetic"}, "notes_on_the_results": {"notes": ["The remaining notes are on the crystal's structure and ground state.", "In its magnetic order, a distortion strains the crystal by up to 0.4% and shifts atoms by up to 0.07 Å, which is averaged out in the structure that is given."]}, "run_times": {"this_property": ["Our DFT code, r²SCAN single point with Bader charges (8 atoms, 864 k-points, spin-polarised): 94 s on 16 vCPUs (AMD EPYC)."]}}